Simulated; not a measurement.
{"formula": "Ba2Pd6PtSb", "space_group": "C2/m", "property": "electric field gradients and quadrupole couplings", "method": {"name": "r²SCAN", "program": "our DFT code", "known_error": "These runs use's own PAW data, which differ from the ground state's."}, "notes": ["The gradients are for atoms at rest. Vzz is the tensor's principal value of largest size. A coupling is the size of eQVzz/h, for the isotope's tabulated quadrupole moment Q (Stone, IAEA, INDC(NDS)-0833, 2021). A site's number counts its element's sites in the structure's order.", "Spin–orbit coupling is left out, which can move the gradients at and beside Pt and Sb. In our tests it moved some heavy elements' by next to nothing, and Bi's in Bi₂Se₃ by over half.", "We haven't compared a gradient at Pt with measurement, so the known error doesn't cover it."], "caution": "Some of these results are doubtful; see the notes after them.", "values": {"sites": {"Ba": {"Vzz_1e21_V_per_m2": -2.48, "asymmetry": 0.84, "isotope": "137Ba", "quadrupole_coupling_size_MHz": 14.1, "highest_NQR_line_MHz": 7.86}, "Pd1": {"Vzz_1e21_V_per_m2": 5.69, "asymmetry": 0.99, "isotope": "105Pd", "quadrupole_coupling_size_MHz": 90.9, "highest_NQR_line_MHz": 24.1}, "Pd2": {"Vzz_1e21_V_per_m2": -7.9, "asymmetry": 0.34, "isotope": "105Pd", "quadrupole_coupling_size_MHz": 126, "highest_NQR_line_MHz": 37.0}, "Pt": {"Vzz_1e21_V_per_m2": -25.9, "asymmetry": 0.13, "Vzz_axis": "at 37° to its shortest bond (to Pd)"}, "Sb": {"Vzz_1e21_V_per_m2": -16.0, "asymmetry": 0.41, "isotope": "121Sb", "quadrupole_coupling_size_MHz": 210, "highest_NQR_line_MHz": 60.9}}}, "structure": {"cell": {"a": 12.628, "b": 5.521, "c": 8.952, "beta": 133}, "sites": [["Ba", "4i", 0.2708, 0, 0.8135], ["Pd", "4i", 0.2481, 0, 0.3986], ["Pd", "8j", 0.0152, 0.2441, 0.2726], ["Pt", "2a", 0, 0, 0], ["Sb", "2d", 0, 0.5, 0.5]], "relaxed_in": "r²SCAN", "starting_structure": "a calculated one from the Alexandria database"}, "ground_state": {"method": "r²SCAN", "program": "our DFT code", "energy_above_hull_meV_per_atom": 51, "magnetic_order": "none"}, "notes_on_the_results": {"notes": ["By Löwdin's projections in our DFT code, Pt's d orbitals hold 9.12 electrons, and dxy + dx²−y² − (dxz + dyz)/2 − dz² is +0.17, with z along the axis of Vzz. These counts move charge from anions to cations, so they compare only between sites with like neighbours, and to about 0.03 electron. A positive imbalance makes Vzz more positive, but uneven p orbitals, which aren't counted, often outweigh it.", "The gradient at Pd1, Pd2 and Pt is what is left of large parts that cancel. In our repeats of gradients over 0.3 × 10²¹ V/m² that passed our other checks, our DFT code's and VASP's sizes differed by over a quarter at 3 of 36 sites of Pd.", "At Ba, Pd1, Pd2 and Sb, a coarser mesh of k-points may change the gradient by up to a quarter, or by 0.04 × 10²¹ V/m² where it is small.", "Where the asymmetry is near 1, Vzz's sign and axis say little."]}, "run_times": {"this_property": ["Our DFT code, r²SCAN single point with electric field gradients (10 atoms, 2,025 k-points): 2.4 min on 16 vCPUs (Intel Xeon).", "Our DFT code, r²SCAN single point with electric field gradients on a coarser k-mesh as a check (10 atoms, 864 k-points): 3.4 min on 4 vCPUs (Intel Xeon).", "Our DFT code, r²SCAN single point (10 atoms, 384 k-points): 21 s on 16 vCPUs (AMD EPYC).", "Together these used 57 vCPU-minutes."]}}